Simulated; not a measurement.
{"formula": "RbAuI6", "space_group": "P-1", "property": "refractive index and optical absorption", "method": {"name": "r²SCAN+rVV10 by independent particles, moved to HSE06's gap, without excitons, local fields, phonons or spin–orbit coupling", "program": "dft", "known_error": "In our tests on 54 crystals with direct gaps over 1.2 eV, it missed the refractive index measured below the gap by 3% on average, while Abbe numbers were about a quarter too high, and absorption near the edge was often only half the measured."}, "notes": ["Local fields, which are strong in a molecule or a molecular ion, would lower the index most along its bonds, and can halve the birefringence. If p, d or f levels of Au and I form a band edge, spin–orbit coupling mixes them, which can brighten a weak or forbidden transition, though not one that parity forbids, and can shrink the spread between polarisations.", "The onsets share the error of HSE06's gap. In our one test on a compound with trivalent Cu, Ag or Au, the mixed-valent AgO, HSE06's gap was a few tenths of an eV narrower than the measured one, though it often overstates other metals' gaps between d levels.", "Coordinates of k are in the reciprocal axes of the conventional cell."], "caution": "Some of these results are doubtful; see the notes after them.", "values": {"refractive_index_at_long_wavelengths": 2.65, "electronic_permittivity": 7.03, "refractive_index_at_589_nm": 3.69, "refractive_index_at_589_nm_by_polarisation": {"at 10° from b": 3.14, "at 36° from c": 4.11, "at 51° from a": 3.86}, "birefringence_at_long_wavelengths": 0.424, "birefringence_at_589_nm": 0.974, "abbe_number": null, "onset_of_direct_absorption_at_1_per_μm_eV": 1.67, "onset_above_band_gap_eV": 0.34, "onset_of_direct_absorption_at_10_per_μm_eV": 1.91, "direct_absorption_at_589_nm_per_μm": 22, "efficiency_of_an_ideal_solar_cell_0.5_μm_thick_by_direct_absorption_percent": 22.1}, "structure": {"cell": {"a": 6.009, "b": 7.524, "c": 7.687, "alpha": 98.57, "beta": 97.78, "gamma": 104.6}, "sites": [["Rb", "1a", 0, 0, 0], ["Au", "1f", 0.5, 0, 0.5], ["I", "2i", 0.2137, 0.5696, 0.1209], ["I", "2i", 0.2662, 0.2367, 0.6149], ["I", "2i", 0.3861, 0.8011, 0.7479]], "relaxed_in": "r²SCAN+rVV10", "starting_structure": "a guess, made by putting other elements into another crystal's structure, and relaxing or resizing it with learned potentials"}, "ground_state": {"method": "r²SCAN+rVV10", "program": "dft", "energy_above_hull_meV_per_atom": 6, "magnetic_order": "none"}, "notes_on_the_results": {"notes": ["Every transition is moved up by 0.52 eV, which makes the least direct gap 1.63 eV, as in HSE06. The band gap in HSE06 is 1.33 eV, and without phonons nothing is absorbed between the two.", "The transition across r²SCAN+rVV10's least direct gap, at a point near k = (−0.06, 0.3, 0.39), is weak: its Kane energy 2|p|²/m is 0.11 eV, as a mean over polarisations. The first transition at that point whose mean Kane energy is 1 eV or more lies 1.18 eV higher.", "Some polarisation reaches 1 per μm at 1.63 eV, and at 1.81 eV all of them do, a spread of 0.19 eV. The first polarisation lies at 26° from b and the last at 37° from a, 78° apart.", "Up to 9 eV, the mean ε₂, smoothed by 0.1 eV, has peaks of 10 at 2.7 eV, 2.9 at 4.5 eV, 3.3 at 6.3 eV and 4.9 at 7.7 eV.", "Light of 589 nm lies above the direct gap, so the index there is the real part of a complex one, which we haven't tested and which can change fast with the wavelength. The mean index doesn't rise from 656 nm to 486, where it is 3.63 and 3.23, so it has no Abbe number.", "Sunlight (AM1.5G) offers 35.3 mA/cm² above the band gap of 1.33 eV, of which a film 500 nm thick on a mirror, with no reflection at its front, absorbs 23.6 by direct transitions. With only the radiative loss of a perfect absorber with that gap, a film's efficiency would be 22.1%.", "Spin–orbit coupling, which is left out, narrows the least direct gap by 0.10 eV, and may move the onsets by as much.", "In hindsight, the test on AgO probably shows no error of HSE06's.", "The remaining notes are on the crystal's structure and ground state.", "The crystal's relaxation moved far from the starting structure.", "Learned potentials relaxed some other structures of this formula and put them higher, and DFT didn't calculate them, so one may still be lower.", "In our tests on compounds of Rh, Ir, Pd, Pt or Au with oxygen or a halogen, so narrow a gap in r²SCAN+rVV10 was typically 45 to 65% narrower than HSE06's, which may itself be too wide."]}, "run_times": {"this_property": ["HSE06 single point with band energies (8 atoms, 60 k-points, bands at 10 k-points): 28 s on 32 vCPUs (Intel Xeon).", "r²SCAN+rVV10 single point with independent-particle optics (8 atoms, 96 k-points, 24-point k-mesh for the optics, 120 bands, k·p interpolation between the k-points): 24 s on 16 vCPUs (Intel Xeon).", "r²SCAN+rVV10 single point with independent-particle optics (8 atoms, 96 k-points, 1 k-point for the optics, 15 empty bands): 17 s on 16 vCPUs (Intel Xeon).", "Together these used 26 vCPU-minutes."]}}